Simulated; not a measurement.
{"formula": "CeCuPb", "space_group": "P6_3/mmc", "property": "a calculation that gave no result", "of": {"calculation": "the vibrations' shifts with pressure"}, "method": {"name": "the vibrations' shifts with pressure, for the crystal as relaxed in r²SCAN", "program": "dft"}, "notes": ["The remaining notes are on the crystal's structure and ground state.", "r²SCAN leaves the 4f electron of trivalent Ce at the Fermi level, which can make an insulator a metal. A partly filled 4f shell has several states in r²SCAN, and a calculation can end in one that is up to 0.1 eV per atom above the lowest.", "r²SCAN can give a metal moments that are too large, or that the real one lacks, and can choose the wrong order."], "caution": "Some of these results are doubtful; see the notes after them.", "structure": {"cell": {"a": 4.617, "c": 8.194}, "sites": [["Ce", "2a", 0, 0, 0], ["Cu", "2c", "1/3", "2/3", 0.25], ["Pb", "2d", "1/3", "2/3", 0.75]], "relaxed_in": "r²SCAN", "starting_structure": "a calculated one from the Open Quantum Materials Database"}, "ground_state": {"method": "r²SCAN", "program": "dft", "energy_above_hull_meV_per_atom": 45, "magnetic_order": "antiferromagnetic", "kind_of_order_is_decided_in_this_method": false}, "notes_on_the_results": {"notes": ["No shifts with pressure are given, since the cell's shape doesn't follow smoothly.", "The remaining notes are on the crystal's structure and ground state.", "The crystal lies 45 meV per atom above another structure of this formula, one from OQMD in space group F-43m.", "The magnetic order is undecided, since the lowest states are too close to rank with confidence.", "Spin–orbit coupling takes the ground state's density of states at the Fermi level from 0.13 to 0.15 per eV per atom."]}, "run_times": {"this_calculation": ["r²SCAN relaxation in a fixed cell, 9 runs (12 atoms, 300 k-points, spin-polarised): from 1.7 min (1 step) to 7.5 min (3 steps) on 16 vCPUs (AMD EPYC), summing to 37 min.", "r²SCAN relaxation in a fixed cell, with its SCF unconverged, 2 runs (12 atoms, 300 k-points, spin-polarised): 2.7 to 3.0 min each on 16 vCPUs (AMD EPYC).", "Together these used 11 vCPU-hours."]}}